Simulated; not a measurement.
{"formula": "Fe2Ni9Zn", "space_group": "P4/mmm", "property": "magnetic moments under pressure", "method": {"name": "r²SCAN, from cells of slightly less and more volume with the shape and atoms relaxed, at 0 K", "program": "dft", "known_error": "In our tests of r²SCAN on three strongly magnetic metals, the net moment's fall with pressure was within 12% of the measured one in two of them, but three times too small in YFe₂, and in 29 crystals whose d ln m/d ln V was 1 or more, another meta-GGA found no magnetic order in half, and typically differed by a factor of two in the rest."}, "notes": ["The remaining notes are on the crystal's structure and ground state.", "r²SCAN can give a metal moments that are too large, or that the real one lacks, and can choose the wrong order."], "values": {"log_moment_slope_with_log_volume": 0.46, "hydrostatic_bulk_modulus_GPa": 206}, "structure": {"cell": {"a": 3.524, "c": 10.518}, "sites": [["Fe", "2g", 0, 0, 0.3318], ["Ni", "1c", 0.5, 0.5, 0], ["Ni", "2e", 0, 0.5, 0.5], ["Ni", "2h", 0.5, 0.5, 0.3348], ["Ni", "4i", 0, 0.5, 0.1698], ["Zn", "1a", 0, 0, 0]], "relaxed_in": "r²SCAN", "starting_structure": "a calculated one from the Alexandria database"}, "ground_state": {"method": "r²SCAN", "program": "dft", "energy_above_hull_meV_per_atom": 0, "magnetic_order": "ferromagnetic"}, "notes_on_the_results": {"notes": ["With 2% less and more volume (steps of 0.02 in ln V), and the shape and atoms relaxed, in the same magnetic order, the pressure changes by +4.32 and −3.92 GPa, which is a bulk modulus of 206 GPa. Each 1% of volume changes a by 0.33% and c by 0.34%.", "The integral of the spin density's size, which is 1.19 μB per atom, changes by −0.92% when squeezed and by +0.92% when stretched, so d ln m/d ln V is 0.46. The net moment changes by −0.070 and +0.071 μB per formula unit."]}, "run_times": {"this_property": ["r²SCAN relaxation in a fixed cell, 5 runs (12 atoms, 726 k-points, spin-polarised): from 16 s (2 steps) to 64 s (3 steps) on 16 vCPUs, summing to 2.4 min."]}}